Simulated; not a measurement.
{"formula": "Sc2Te3", "space_group": "Fddd", "property": "surface energy and band edges", "of": {"face": "(1 0 3)", "termination": "Sc2Te3, with Sc2Te3 at 2.91 Å beneath it as cut"}, "method": {"name": "r²SCAN+rVV10 on a slab", "program": "dft", "known_error": "In our r²SCAN tests on ten faces, ionisation energies were 0.8 eV too low on average and up to 1.7 (MgO and ZnO), and seven faces' affinities 0.4 eV off on average and up to 1.2; the surface energy is untested."}, "notes": ["The cut breaks 7.8 Sc–Te (2.90 to 2.94 Å) bonds per nm², for the two new faces together.", "The slab is bare and stoichiometric. A learned potential (PET-OMat) chose its cut and starting positions, from which r²SCAN+rVV10 relaxed it, with its middle held. A reconstruction may have been missed.", "The remaining notes are on the crystal's structure and ground state.", "With spin–orbit coupling a gap in r²SCAN+rVV10 is usually too narrow, so it needn't be nearer the real one than the gap without."], "caution": "Some of these results are doubtful; see the notes after them.", "values": {"surface_energy_J_per_m2": 0.51, "ionisation_energy_eV": 4.89, "electron_affinity_eV": 4.65, "gap_at_face_eV": 0.24, "tensile_surface_stress_averaged_over_directions_N_per_m": 0.7, "outer_atoms_move_out_from_slab_middle_A": {"Sc": -0.19, "Te": {"least": 0.03, "greatest": 0.42}}}, "structure": {"origin_choice": 2, "cell": {"a": 8.255, "b": 11.661, "c": 24.681}, "sites": [["Sc", "16g", 0.125, 0.125, 0.0428], ["Sc", "16g", 0.125, 0.125, 0.3746], ["Te", "16e", 0.378, 0.125, 0.125], ["Te", "32h", 0.1247, 0.3749, 0.5419]], "relaxed_in": "r²SCAN+rVV10", "starting_structure": "a measured one from the Crystallography Open Database", "slab": {"atoms": 120, "thickness_A": 17.5, "surface_cell": {"a": 11.66, "b": 17.48, "gamma": 90.0}}}, "ground_state": {"method": "r²SCAN+rVV10", "program": "dft", "energy_above_hull_meV_per_atom": 0, "magnetic_order": "none"}, "notes_on_the_results": {"notes": ["A calculation of the band edges in HSE06 failed.", "The values leave out spin–orbit coupling, which takes the crystal's gap from 0.24 to 0.00 eV, and can move both band edges. If it inverts the bands, the real face may have states that cross the gap.", "The remaining notes are on the crystal's structure and ground state.", "In r²SCAN+rVV10, a gap as narrow as this crystal's is often half the real one, or less."]}, "run_times": {"this_property": ["The learned potential PET-OMat, first guess at the structure, which DFT may not use (20 atoms): 9 s on 4 vCPUs (AMD EPYC).", "The learned potential PET-OMat, screening and relaxations of candidate slabs, 3 runs (at most 128 atoms): from 43 s (1 face) to 4.4 min (15 faces) on 16 vCPUs (AMD EPYC), summing to 5.9 min.", "r²SCAN+rVV10 relaxation in a fixed cell, 6 runs (cell with vacuum): from 24 s (20 atoms, 16 k-points, 5 steps) to 3.8 min (120 atoms, 4 k-points, 5 steps) on 16 vCPUs (AMD EPYC), summing to 7.8 min.", "r²SCAN+rVV10 single point, 11 runs: from 10 s (20 atoms, 48 k-points) to 1.8 min (120 atoms, 6 k-points, cell with vacuum) on 16 vCPUs (AMD EPYC), summing to 6.2 min.", "r²SCAN+rVV10 single point (20 atoms, 9 k-points, cell with vacuum): 22 s on 4 vCPUs (AMD EPYC).", "r²SCAN+rVV10 single point with band energies, 3 runs (cell with vacuum): from 59 s (40 atoms, 16 k-points, bands at 20 k-points) to 3.5 min (120 atoms, 6 k-points, bands at 12 k-points) on 16 vCPUs (AMD EPYC), summing to 6.2 min.", "r²SCAN+rVV10 single point with band energies (20 atoms, 32 k-points, bands at 1 k-point): 19 s on 4 vCPUs (AMD EPYC).", "HSE06 single point with band energies, 2 runs (20 atoms, 32 k-points): 54 s (bands at 1 k-point) and 58 s (bands at 4 k-points) on 32 vCPUs (AMD EPYC).", "HSE06 single point, 2 runs (cell with vacuum): 5.7 min (20 atoms, 9 k-points) and 35 min (40 atoms, 4 k-points) on 16 vCPUs (AMD EPYC).", "HSE06 single point, out of memory (80 atoms, 2 k-points, cell with vacuum): 49 s on 16 vCPUs (AMD EPYC).", "Together these used 19 vCPU-hours.", "These runs were for 3 cuts of its faces together."]}}